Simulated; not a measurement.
{"step": "Mo(PF3)3* → Mo(PF3)2* + PF3*", "face": "hexagonal MoSi₂(10-11)", "about": "Part of a network of reactions for the thermal atomic layer deposition of MoSi2 on itself. The slab was cut from the crystal at rev-vdW-DF2's lattice (a = 4.612, c = 6.600 Å), and is 6.8 Å thick, with its lowest 45% of atoms held and Si outermost. In rev-vdW-DF2 it had the lowest surface energy, by only 0.7%, of 24 endings of 6 low-index faces that aren't polar, each in its smallest cell, at chemical potentials midway between those of the film's equilibria with its two neighbouring solids. In rev-vdW-DF2's tests of this slab with Cl, CO and an adatom, a finer k-mesh than the energies' moved an energy of adsorption by up to 0.02 eV (1.5%), a wider cell (where the site was the same) by 0.02 eV (1.3%), and more held layers by 0.03 eV (2.0%), where the percentages are of those energies' mean size. The solid MoSi2 of a cycle's reactions is the usual form, against which this one's static energy is +0.028 eV an atom in rev-vdW-DF2. The film is taken to be this form of the crystal, though it may grow in another, or be amorphous.", "method": "Plane-wave PAW DFT in our DFT code. rev-vdW-DF2 made the structures and vibrations, from starts that learned potentials proposed, and r²SCAN+rVV10, optB88-vdW and RPBE are single points on those structures. optB88-vdW is close kin to rev-vdW-DF2, so their agreement shows little, and RPBE has no dispersion, so it binds large fragments too weakly. A star marks what is adsorbed. Each fragment is alone in its cell on a clean face, where a film that grows is crowded and rough. Energies are electronic, with no zero-point energy unless they say so. The slab is Mo30Si70, with its lowest 45 atoms held, in a cell of 1.78 nm² by 25 Å, with a dipole correction. Its k-mesh is 2×2 shifted for structures and 2×2 shifted for energies, which are extrapolated from a Gaussian smearing of 0.2 eV. Each energy had a search for lower electronic states. rev-vdW-DF2's also tested for a magnet, and the other methods have spin only where it found one. Wavenumbers are with the slab held still, so by the reduced mass the stretch of a bond to one of its atoms is too low, by up to about half where that atom is much the lighter. Reactants and products are each at their lowest found, and apart, from runs that aren't among those timed here. Atoms count as bonded within 1.22 times the sum of their covalent radii plus 0.1 Å, and hollows of different stacking aren't told apart.", "search": "The learned potential PET-MAD began 18 scans and 40 guesses with the bonds half made, and refined the lowest, which it also tried at 24 other places. Another learned potential climbed from 32 copies of the lowest tops. DFT tried 3 of the lowest paths, and a lower one may exist. Moves between sites and conformers are taken to be faster than the step. One calculator jumped between all these structures, which is the likely cause of any warning on its trajectory's energy.", "known_errors": ["Against 15 barriers of small molecules on Ru, Rh, Ir and NiAl, derived from measurements (three are those of functionals that match molecular beams, one of them RPBE), the mean absolute error was 0.41 eV (46% of the mean size) in rev-vdW-DF2, 0.50 (55%) in r²SCAN+rVV10, 0.35 (39%) in optB88-vdW and 0.16 (18%) in RPBE. On average rev-vdW-DF2 put the 7 from the gas 0.56 eV (77%) too low, the 5 splittings on the surface 0.29 eV (31%) too low and the 3 recombinations 0.28 eV (22%) too high. In rev-vdW-DF2, 29 differences between them of over 0.2 eV (0.87 on average) were 58% off, and 86% had the right sign. So rev-vdW-DF2 missed our pass mark (0.2 eV and 25%, with differences under 50% off and 85% right in sign). RPBE met it. Trends between faces are barely tested. No measured case had a halogen, a precursor or a large ligand, or was on Mo or a silicide.", "In all 26 whole reactions that were checked against tabulated enthalpies (of metal halides, carbonyls and RuO₄), all four methods put the way from the gaseous precursor to the film too far uphill, by a mean 1.6 to 1.9 eV a molecule (47% to 57% of the mean size). Their spread doesn't show this error, and how it's shared among the steps is unknown.", "A random 162 steps were searched again on PET-MAD alone, about three times as hard and from another seed. In rev-vdW-DF2 its top was over 0.1 eV lower (about 14% of a typical barrier) in 24, and that much higher in 11. Only 10 of the lower ones were converged saddles that lead to the products, and those were at most 0.5 eV lower.", "As a test of the program alone, VASP made r²SCAN+rVV10 single points on the same structures for 1099 steps of smaller fragments without spin. Its barriers differed from our DFT code's by a mean 0.004 eV (0.6% of their mean size), and by at most 0.03."], "outcome": "The top is a saddle that was converged on DFT's forces, with a negative curvature along its mode. DFT relaxations from its two sides gave the structures before and after it. Those could stop at 0.05 eV/Å, so either may be a shelf and no true minimum.", "top_above_the_reactants_eV": {"rev-vdW-DF2": 1.62, "r²SCAN+rVV10": 1.84, "optB88-vdW": 1.56, "RPBE": 1.56, "range": "0.28 eV, 17% of their mean size (0.28 eV without RPBE)"}, "reaction_energy_eV": {"rev-vdW-DF2": 0.36, "r²SCAN+rVV10": 0.33, "optB88-vdW": 0.42, "RPBE": 0.3, "range": "0.12 eV, 34% of their mean size (0.09 eV without RPBE)", "signs": "agree"}, "rates": {"about": "By transition-state theory, at kT/h over the highest in free energy of the top and the two sides, with no tunnelling, diffusion or count of equivalent paths. Where two fragments meet, a constant is per site, and is to be multiplied by both coverages. The adsorbate's atoms vibrate harmonically on a rigid slab, with imaginary modes and those under 50 cm⁻¹ raised to that, which understates the entropy of what is loosely bound.", "°C": [200, 300, 400], "forward": {"rev-vdW-DF2_zero_point_change_to_the_top_eV": -0.04, "rev-vdW-DF2_prefactor_over_the_top_at_300_°C_per_s": "2.9e+13", "log10_rate_constant_per_s": {"rev-vdW-DF2": [-3.4, -0.4, 1.7], "r²SCAN+rVV10": [-5.7, -2.3, 0.1], "optB88-vdW": [-2.7, 0.1, 2.2], "RPBE": [-2.8, 0.1, 2.2], "range": [3.0, 2.4, 2.1], "range_without_RPBE": [3.0, 2.4, 2.1]}}, "backward": {"rev-vdW-DF2_zero_point_change_to_the_top_eV": -0.03, "rev-vdW-DF2_prefactor_over_the_top_at_300_°C_per_s": "1.9e+13", "log10_rate_constant_per_s": {"rev-vdW-DF2": [0.1, 2.4, 4.1], "r²SCAN+rVV10": [-2.5, 0.3, 2.2], "optB88-vdW": [1.4, 3.5, 5.0], "RPBE": [0.1, 2.4, 4.1], "range": [3.9, 3.2, 2.8], "range_without_RPBE": [3.9, 3.2, 2.8]}}}, "in_rev-vdW-DF2": {"apart": {"Mo(PF3)3*": "Mo to 1 Mo and 4 Si", "Mo(PF3)2*": "Mo to 1 Mo and 4 Si", "PF3*": "P to 1 Mo"}, "along_the_path": {"before": {"eV_against_the_top_on_the_structures_mesh": -0.82, "parting_Mo1–P3_Å": 2.35, "bonded": "Mo to 2 Mo and 2 Si"}, "top": {"eV_against_the_top_on_the_structures_mesh": 0.0, "parting_Mo1–P3_Å": 3.46, "bonded": "Mo to 2 Mo and 3 Si"}, "after": {"eV_against_the_top_on_the_structures_mesh": -0.21, "parting_Mo1–P3_Å": 5.33, "bonded": "Mo to 2 Mo and 3 Si"}}, "at_the_top": {"bonds_to_the_slab_Å": {"Mo1–Si(s)": [2.53, 2.66, 2.8], "Mo1–Mo(s)": [2.75, 2.96]}, "own_bonds_Å": {"F2–P3": 1.58, "P3–F4": 1.59, "P3–F5": 1.59, "Mo1–P7": 2.35, "F6–P7": 1.58, "P7–F8": 1.59, "P7–F9": 1.59, "Mo1–P11": 2.35, "F10–P11": 1.58, "P11–F12": 1.59, "P11–F13": 1.58}, "bader_charge_e": -0.02, "bader_charges_e": {"Mo1": 0.45, "F2": -0.79, "P3": 2.33, "F4": -0.79, "F5": -0.81, "F6": -0.8, "P7": 2.19, "F8": -0.79, "F9": -0.81, "F10": -0.8, "P11": 2.18, "F12": -0.79, "F13": -0.81}, "work_function_eV": {"clean": 5.08, "with_it": 5.41}, "d_band_centre_of_the_bonded_atoms_when_clean_eV": -0.18, "largest_move_of_a_slab_atom_Å": 0.16, "wavenumbers_cm-1": "49i 27 34 37 47 51 58 59 77 87 90 108 111 119 136 179 192 206 230 249 275 324 335 345 353 360 368 451 476 484 769 779 787 794 796 801 808 815 835", "structure_Å": "Mo1 0.00 0.00 0.81; F2 1.30 2.29 3.98; P3 2.14 1.98 2.68; F4 3.35 1.20 3.35; F5 2.87 3.39 2.57; F6 -2.69 -0.89 2.76; P7 -1.68 0.29 2.43; F8 -1.18 0.54 3.91; F9 -2.74 1.47 2.41; F10 0.01 -2.42 3.19; P11 0.95 -1.36 2.48; F12 1.49 -0.70 3.82; F13 2.19 -2.33 2.26; Mo(s) 0.76 1.36 -1.70; Mo(s) -1.85 -0.47 -1.17; Si(s) -1.46 2.02 -0.48; Si(s) 2.26 -0.54 -0.48; Si(s) -0.21 -2.39 0.00"}}, "notes": ["Whatever has over nine atoms other than H is in a wider cell than the rest. Each energy is taken against its own cell's clean slab."], "run_times": ["a search for a fragment's poses with the learned potential PET-MAD (113 atoms): 1,629 s on 16 vCPUs (Intel Xeon).", "a search for a step's saddles with the learned potential PET-MAD (113 atoms): 3,860 s on 16 vCPUs (Intel Xeon).", "rev-vdW-DF2 search for a saddle and its ends in our DFT code, with the learned potential PET-MAD choosing the steps, 2 runs (113 atoms): 850 to 14,762 s each on 16 vCPUs (Intel Xeon).", "rev-vdW-DF2 relaxation of a slab in our DFT code (100 atoms): 159 s on 16 vCPUs (Intel Xeon).", "rev-vdW-DF2 single point on a slab in our DFT code, with a search for lower electronic states, 3 runs (100 to 113 atoms): 22 to 173 s each on 16 vCPUs (AMD EPYC).", "r²SCAN+rVV10 single point on a slab in our DFT code, with a search for lower electronic states, 2 runs (100 to 113 atoms): 117 to 132 s each on 16 vCPUs (AMD EPYC).", "optB88-vdW single point on a slab in our DFT code, with a search for lower electronic states, 2 runs (100 to 113 atoms): 34 to 50 s each on 16 vCPUs (AMD EPYC, Intel Xeon).", "RPBE single point on a slab in our DFT code, with a search for lower electronic states, 2 runs (100 to 113 atoms): 26 to 27 s each on 16 vCPUs (AMD EPYC).", "searches for saddles and their ends with a learned potential, and not DFT (113 atoms): 30 s on one shared H100.", "rev-vdW-DF2 force constants of an adsorbate by finite differences in our DFT code, 3 runs (113 atoms): 889 to 1,783 s each on 16 vCPUs (Intel Xeon)."]}